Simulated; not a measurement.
{"formula": "Au3BiSb", "space_group": "P-1", "property": "electric field gradients and quadrupole couplings", "method": {"name": "r²SCAN", "program": "dft", "known_error": "These runs use's own PAW data, which differ from the ground state's."}, "notes": ["Spin–orbit coupling is left out, which can move the gradients at and beside Au, Bi and Sb. In our tests it moved some heavy elements' by next to nothing, and Bi's in Bi₂Se₃ by over half."], "caution": "Some of these results are doubtful; see the notes after them.", "values": {"sites": {"Au1": {"Vzz_1e21_V_per_m2": -6.59, "asymmetry": 0.98, "isotope": "197Au", "quadrupole_coupling_size_MHz": 87.1, "highest_NQR_line_MHz": 50.0}, "Au2": {"Vzz_1e21_V_per_m2": -6.4, "asymmetry": 0.5, "isotope": "197Au", "quadrupole_coupling_size_MHz": 84.6, "highest_NQR_line_MHz": 44.1}, "Au3": {"Vzz_1e21_V_per_m2": 7.35, "asymmetry": 0.84, "isotope": "197Au", "quadrupole_coupling_size_MHz": 97.2, "highest_NQR_line_MHz": 54.1}, "Bi": {"Vzz_1e21_V_per_m2": 26.8, "asymmetry": 0.29, "Vzz_axis": "at 83° to its shortest bond (to Au)", "isotope": "209Bi", "quadrupole_coupling_size_MHz": 274, "highest_NQR_line_MHz": 45.3}, "Sb1": {"Vzz_1e21_V_per_m2": 12.6, "asymmetry": 0.63, "isotope": "121Sb", "quadrupole_coupling_size_MHz": 165, "highest_NQR_line_MHz": 46.5}, "Sb2": {"Vzz_1e21_V_per_m2": 8.96, "asymmetry": 0.67, "isotope": "121Sb", "quadrupole_coupling_size_MHz": 118, "highest_NQR_line_MHz": 32.9}}}, "structure": {"cell": {"a": 5.927, "b": 6.325, "c": 7.325, "alpha": 76.96, "beta": 64.43, "gamma": 66.18}, "sites": [["Au", "2i", 0.289, 0.6287, 0.2088], ["Au", "2i", 0.2983, 0.2041, 0.099], ["Au", "2i", 0.4392, 0.8193, 0.6441], ["Bi", "2i", 0.2188, 0.4293, 0.7165], ["Sb", "1a", 0, 0, 0], ["Sb", "1b", 0, 0, 0.5]], "relaxed_in": "r²SCAN", "starting_structure": "a calculated one from the Alexandria database"}, "ground_state": {"method": "r²SCAN", "program": "dft", "energy_above_hull_meV_per_atom": 99, "magnetic_order": "none"}, "notes_on_the_results": {"notes": ["The gradients are for atoms at rest. Vzz is the tensor's principal value of largest size. A coupling is the size of eQVzz/h, for the isotope's tabulated quadrupole moment Q (Stone, IAEA, INDC(NDS)-0833, 2021, and for Bi arXiv:2503.19488). A site's number counts its element's sites in the structure's order.", "By Löwdin's projections in the DFT code, Bi's p orbital along the axis of Vzz holds 0.95 electrons, and the two across it 1.09 each on average. These counts move charge from anions to cations, so they compare only between sites with like neighbours, and to about 0.03 electron. In our tests an imbalance of under 0.2 electron followed the gradient poorly.", "The gradient at Au1, Au2 and Au3 is less sure than the known error says. Those of linear gold(I) were 11 to 38% too small, and those of square-planar gold(III) up to 1.9 mm/s off, most of all where the measured one is near zero.", "At Au1, Au2, Au3, Sb1 and Sb2, a coarser mesh of k-points may change the gradient by up to a quarter, or by 0.04 × 10²¹ V/m² where it is small.", "Where the asymmetry is near 1, Vzz's sign and axis say little."]}, "run_times": {"this_property": ["r²SCAN single point with electric field gradients (10 atoms, 1,848 k-points): 2.4 min on 16 vCPUs (Intel Xeon).", "r²SCAN single point with electric field gradients on a coarser k-mesh as a check (10 atoms, 880 k-points): 94 s on 16 vCPUs (Intel Xeon).", "r²SCAN single point (10 atoms, 432 k-points): 45 s on 16 vCPUs (Intel Xeon).", "Together these used 76 vCPU-minutes."]}}